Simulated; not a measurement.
{"formula": "AgAlS2", "space_group": "I-42d", "property": "Seebeck coefficient against doping and temperature", "of": {"carriers": "holes"}, "method": {"name": "Boltzmann equation at a constant relaxation time, on r²SCAN's bands with spin–orbit coupling", "program": "The DFT code and BoltzTraP2 26.3.1", "known_error": "In our only tests with gaps over 1 eV in r²SCAN, on three oxides and TiCoSb, whose gaps reach 2.2 eV, it fell short of all 14 measured coefficients, typically by a third."}, "notes": ["BoltzTraP2 interpolated the bands from 127 k-points that symmetry leaves distinct, and misses further points near the edges by about 1 meV.", "Each mass is that of one parabolic band with as many holes and the same conductivity or Seebeck coefficient.", "The values without an axis are for grains of all orientations side by side.", "While one sign of carrier conducts, the coefficient depends on how the relaxation time changes with energy, and not on its length. The second set of values has scattering in proportion to the density of states, which in doped crystals missed measurements by more, nearly always falling short, and sometimes had the wrong sign.", "Doping only moves the Fermi level in the static crystal's bands, which is crude at 10²¹ per cm³. Phonon drag and polarons are left out, and whether the crystal can be so doped or so heated isn't calculated.", "The remaining notes are on the crystal's structure and ground state.", "r²SCAN puts Cu's and Ag's filled d levels too high, so such a compound's gap is typically 0.6 to 1.1 eV too narrow, and can close."], "caution": "Some of these results are doubtful; see the notes after them.", "values": {"net_doping_per_cm3": [1e+18, 1e+19, 1e+20, 1e+21], "seebeck_coefficient_microvolt_per_K": {"300 K": [748, 550, 354, 166], "600 K": [801, 603, 404, 204], "900 K": [822, 624, 426, 225]}, "seebeck_coefficient_with_scattering_by_density_of_states_microvolt_per_K": {"300 K": [668, 471, 281, 138], "600 K": [786, 587, 390, 202], "900 K": [821, 623, 425, 228]}, "seebeck_coefficient_by_axis_microvolt_per_K": {"a": {"300 K": [753, 555, 358, 169], "600 K": [803, 605, 406, 206], "900 K": [824, 625, 426, 226]}, "c": {"300 K": [730, 532, 336, 154], "600 K": [794, 596, 398, 200], "900 K": [818, 620, 421, 221]}}, "conductivity_over_relaxation_time_1e18_per_ohm_m_s": {"300 K": [0.012, 0.12, 1.2, 11], "600 K": [0.0094, 0.094, 0.93, 8.8], "900 K": [0.0076, 0.076, 0.76, 7.2]}, "conductivity_over_relaxation_time_by_axis_1e18_per_ohm_m_s": {"a": {"300 K": [0.015, 0.15, 1.5, 13], "600 K": [0.011, 0.11, 1.1, 11], "900 K": [0.0094, 0.094, 0.93, 8.9]}, "c": {"300 K": [0.0077, 0.077, 0.75, 6.3], "600 K": [0.0053, 0.053, 0.52, 4.8], "900 K": [0.0042, 0.042, 0.42, 3.9]}}, "fermi_level_below_the_valence_band_top_eV": {"300 K": [-0.16, -0.1, -0.04, 0.04], "600 K": [-0.37, -0.26, -0.14, -0.01], "900 K": [-0.61, -0.43, -0.25, -0.06]}, "conductivity_mass_in_electron_masses": {"300 K": [2.3, 2.3, 2.3, 2.6], "600 K": [3.0, 3.0, 3.0, 3.2], "900 K": [3.7, 3.7, 3.7, 3.9]}, "seebeck_mass_in_electron_masses": {"300 K": [7.2, 7.2, 7.2, 7.1], "600 K": [5.4, 5.4, 5.4, 5.0], "900 K": [4.3, 4.3, 4.2, 4.0]}, "highest_power_factor_over_relaxation_time_1e10_W_per_m_K2_s": {"300 K": 30, "600 K": 37, "900 K": 36}, "doping_at_that_power_factor_per_cm3": {"300 K": 9e+20, "600 K": 1e+21, "900 K": 1e+21}, "seebeck_coefficient_at_that_power_factor_microvolt_per_K": {"300 K": 172, "600 K": 204, "900 K": 225}, "gap_of_these_bands_eV": 2.49}, "structure": {"cell": {"a": 5.731, "c": 10.342}, "sites": [["Ag", "4a", 0, 0, 0], ["Al", "4b", 0, 0, 0.5], ["S", "8d", 0.2952, 0.25, 0.125]], "relaxed_in": "r²SCAN", "starting_structure": "a measured one from the Crystallography Open Database"}, "ground_state": {"method": "r²SCAN", "program": "dft", "energy_above_hull_meV_per_atom": 0, "magnetic_order": "none"}, "notes_on_the_results": {"notes": ["The bands have a gap of 2.49 eV, against a gap of 2.51 eV without spin–orbit coupling.", "Within 0.3 eV of their top, the valence bands have maxima at a point near k = (0.57, 0, 0.01) (4 valleys), at Γ (one valley, 0.01 eV lower), at a point near k = (0.31, 0, 0.42) (8 valleys, with one spin, 0.02 eV lower), at the zone-boundary point k = (0.5, 0.5, 0.5) (2 valleys, with one spin, 0.25 eV lower) and further off at other points. Here k is in the reciprocal axes of the conventional cell. Valleys with a barrier of under 15 meV between them count as one. Where the coupling parts the spins, a valley that is named for a point may lie beside it.", "The highest power factor is sought among the dopings of 10¹⁷ to 10²¹ per cm³ that give the coefficient the carriers' own sign, and leave the Fermi level within 0.5 eV of the gap. At 600 and 900 K it is still rising at one of those limits."]}, "run_times": {"this_property": ["r²SCAN+SOC single point with band energies, 3 runs (8 atoms, 75 k-points): from 11 s (bands at 30 k-points) to 23 s (bands at 25 k-points) on 16 vCPUs, summing to 53 s.", "BoltzTraP2, band interpolation and Boltzmann transport (8 atoms, 14 bands, 127 irreducible k-points): 8 s on 4 vCPUs (AMD EPYC).", "BoltzTraP2, band interpolation and search for valleys (8 atoms, 14 bands, 127 irreducible k-points): 3 s on 4 vCPUs (AMD EPYC).", "Together these used 15 vCPU-minutes."]}}